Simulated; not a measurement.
{"formula": "SrHg(SeO3)2", "space_group": "R-3", "property": "band gap", "method": {"name": "HSE06, without phonons or spin–orbit coupling, but for the values that name the coupling", "program": "dft", "known_error": "In our tests on 150 semiconductors to which it gave 1 to 4 eV, HSE06 missed the measured gap by 0.3 eV on average, and was up to about 1 eV too narrow in ionic ones."}, "notes": ["The change that spin–orbit coupling makes to the gap is from HSE06 made self-consistent with it.", "Coordinates of k are in the reciprocal axes of the conventional cell."], "structure": {"cell": {"a": 5.524, "c": 17.979}, "sites": [["Sr", "3a", 0, 0, 0], ["Hg", "3b", 0, 0, 0.5], ["Se", "6c", 0, 0, 0.2102], ["O", "18f", 0.0309, 0.2938, 0.2509]], "relaxed_in": "r²SCAN", "starting_structure": "a calculated one from the Alexandria database"}, "values": {"band_gap_eV": 3.59, "gap_type": "indirect", "valence_top_at": "zone-boundary point k = (0, 0, 1.5)", "conduction_bottom_at": "Γ", "least_direct_gap_eV": 3.82, "least_direct_gap_at": "zone-boundary point k = (0, 0, 1.5)", "band_gap_with_spin_orbit_eV": 3.59, "least_direct_gap_with_spin_orbit_eV": 3.82}, "ground_state": {"method": "r²SCAN", "program": "dft", "energy_above_hull_meV_per_atom": 75, "band_gap_eV": 2.61, "band_gap_with_spin_orbit_eV": 2.61, "magnetic_order": "none"}, "run_times": {"this_property": ["HSE06 single point (10 atoms, 4×4×4 k-mesh): 14 s on 16 vCPUs (Intel Xeon).", "HSE06 single point with band energies (10 atoms, 25 k-points, bands at 1 k-point): 8 s on 16 vCPUs (Intel Xeon).", "HSE06+SOC single point with band energies (10 atoms, 25 k-points, bands at 1 k-point): 83 s on 16 vCPUs (Intel Xeon).", "Together these used 28 vCPU-minutes."]}}